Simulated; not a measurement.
{"subject": "A step of wet etching: the Si–C bond of SiF₃–CH=CH₂, attacked in water by F⁻, with 3 further water molecules", "context": "The cluster is a free molecule that stands for one site of a low-k film, as made or after a plasma, with no lattice to hold it. The etchant is met in ammonium fluoride and buffered HF. Clusters and etchants are crossed systematically, so this needn't be a workable etch, and one step's rate isn't a film's etch rate.", "cluster_smiles": "C=[CH:2][Si:1](F)(F)F", "etchant_smiles": "[F-:3]", "numbered_atoms": "1 is the centre, 2 leaves it, and 3 or an atom like it attacks. Protons on N, O, S and halogens are free to move, so the names are of the starting forms.", "total_charge": -1, "method": {"search": "A learned potential (OrbMol-v2), with a correction for the solvent that we fitted to DFT, searched at random for the complexes, intermediates and saddles, with protons passing directly or by way of the other molecules. It kept only paths on which the named etchant breaks the named bond, though a water may bind the centre too, and which leave the cluster's other bonds whole. So an attack by another of the molecules, on another bond or on a capping group may be faster. Most of that search ran on a quicker network that we taught to copy the potential, which then refined the lowest. All structures are closed shells, so no path by way of radicals, or of the solid's own electrons and holes, was searched.", "structures_and_vibrations": "B3LYP-D4 in PySCF, in a C-PCM continuum of water with SMD's radii (but at least 2 Å for metals), then converged the lowest candidates, followed each saddle downhill to both its ends by relaxations in short steps, and gave the vibrations, by differences of its forces. Its basis is def2-SVP on H to F, and def2-TZVP on heavier atoms without the main groups' f functions, with diffuse functions on N, chalcogens and halogens. Every structure, vibration and energy here is from DFT or beyond. ", "energies": "Final energies are single points by PySCF, in the def2-TZVPD basis with density fitting, in SMD's continuum of water at 25 °C, with SMD18's radii for Br and I and at least 2 Å for each metal. Elements past Kr have def2's scalar-relativistic core potentials, and there is no other relativity, no spin–orbit coupling and no counterpoise correction. The second continuum is C-PCM, with 1.2 times the van der Waals radii (1.32 Å for H, and at least 2.4 Å for metals) and no surface tensions. The values in a vacuum are on the same structures. There most ions with two or more negative charges don't bind their last electrons, which only the basis holds in. CCSD(T) is a composite estimate of its basis limit in a vacuum, with ωB97M-V's solvation energy added: Hartree–Fock in quadruple zeta, MP2's correlation extrapolated from triple and quadruple zeta (both by PySCF), and Psi4's DLPNO-CCSD(T) less its local MP2 in triple zeta, with its normal cut-offs, but for a tight one on pairs and looser ones on triples. The bases are jun-cc-pV(n+d)Z for H, B to F and Al to Cl, cc-pwCVnZ for the d block, and aug-cc-pwCVnZ less its highest diffuse shell for the heavier p block, with core potentials from Cu on. The d block's outer cores and the heavier p block's d shells are correlated, and other cores are frozen. On 14 small reactions of ours, the local approximation was 0.014 eV (0.6% of their mean size) from canonical CCSD(T) on average, and at most 0.04 eV (3%), and bound every complex a little too weakly.", "charges_and_bond_orders": "Charges, Wiberg's bond orders (both in intrinsic atomic orbitals) and frontier levels are ωB97M-V's in SMD. Atoms are numbered by their lines in that point's own structure, and angles are in degrees.", "free_energies": "A free energy adds to each method's energy the zero-point and thermal terms of a rigid rotor and harmonic oscillator, with Grimme's free-rotor entropy for soft modes, at 1 mol/L. Each state is the lowest arrangement that was found for it, with no symmetry number or entropy of conformers, so values are for one bond. Changes of conformer and of hydrogen bonds, the moves of protons away from an intermediate's centre or within the reactants' and products' complexes, and a metal's uptake of water are all taken to be fast.", "barriers_and_rates": "The barrier is the largest rise in free energy along the path, from the separate reactants, their complex, or any intermediate that is reached before that rise's top. B3LYP-D4, with estimated thermal terms, judges which minima off the path are so reached. But where such a minimum seemed deep enough to raise the barrier, and its way in lay within about 30 kJ/mol of that top, ωB97M-V at 25 °C settles it for all methods. Every method's barrier is along the path that is lowest by ωB97M-V, which needn't be its own lowest. Rates are Eyring's, with no tunnelling or recrossing. The continuum is that of pure water at 25 °C at every temperature, which is a rough stand-in for a hot or concentrated bath, and its own entropy is counted in the energy. Bringing molecules together costs a gas's entropy here, so a barrier from the separate reactants probably grows too fast with temperature, by roughly 15 kJ/mol in 100 K, and these rates give no reliable activation energy."}, "known_errors": "These calculations missed their check against measurements, in every method. On 31 measured rates of molecules in water, ωB97M-V's barriers are 13 kJ/mol (17%) off on average, which is over a hundredfold in rate. It orders 49 of 53 clearly different pairs of molecules' rates rightly, but its differences are about as far off as the measured ones are large. Against 19 etch rates of Si, Ge and their compounds, each taken as one site's barrier, it's 27 kJ/mol (30%) off, and orders only 16 of 21 clear pairs rightly, so it doesn't predict selectivities. Its 22 activation energies are 30 kJ/mol (51%) too low on average. No molecule tested an oxidation, fluoride's attack on Si, or any bond of Si or Ge but Si–O, and nothing tested HfO₂, ZrO₂, a low-k film or any III–V compound but AlN. In our own tests, three new searches in place of the one, with an earlier and less thorough way of following them up, moved 102 barriers by 4 kJ/mol (6%) on average, 13 of them by over 10, and by at most 26. Converging and vibrating the structures again in a triple-zeta basis on every atom moved 21 smaller cases' barriers by 1.2 kJ/mol (1.4%) on average, and by at most 4. The forces leave out the grid's response. Adding it, on a finer grid, moved 34 structures' free energies by 0.3 kJ/mol on average (0.4% of a typical barrier), and by at most 3.", "separate_reactants": {"about": "The zero of every level is the cluster alone at 1 mol/L, and the etchant together with its waters at 1 mol/L, each in the continuum.", "cluster": {"centre": "Si3", "centre's_charge": 2.03, "centre's_neighbours": [{"atoms": "Si3–C2", "group": "CH(C), which leaves", "length_ang": 1.812, "bond_order": 0.82, "charge": -0.67}, {"atoms": "Si3–F4", "group": "F", "length_ang": 1.598, "bond_order": 0.66, "charge": -0.57, "hydrogen_bonds_accepted": 0, "angle_from_the_leaving_atom": 113}, {"atoms": "Si3–F5", "group": "F", "length_ang": 1.595, "bond_order": 0.66, "charge": -0.57, "hydrogen_bonds_accepted": 0, "angle_from_the_leaving_atom": 112}, {"atoms": "Si3–F6", "group": "F", "length_ang": 1.598, "bond_order": 0.66, "charge": -0.57, "hydrogen_bonds_accepted": 0, "angle_from_the_leaving_atom": 114}], "highest_filled_eV": -10.8, "lowest_empty_eV": 0.924}, "etchant_with_its_waters": {"molecules": "F⁻ + 3 H₂O", "highest_filled_eV": -11.043, "imaginary_modes_counted_as_real_per_cm": ["44i"]}}, "mechanism": "associative: the centre takes a new group, and the bond breaks afterwards", "lowest_path_found": [{"point": "the reactants' complex", "molecules": "SiC₂H₃F₃ + F⁻ + 3 H₂O", "free_energy_at_25_C_kJ_per_mol": {"ωB97M-V": 32.1, "PBE0-D3(BJ)": 33.3, "r²SCAN-D4": 28.7, "LC-ωPBE-D3(BJ)": 34.3, "CCSD(T)": 34.2, "ωB97M-V in C-PCM": 40.8}, "energy_without_thermal_terms_by_ωB97M-V_kJ_per_mol": -22.3, "centre": "Si3", "centre's_charge": 2.01, "centre's_neighbours": [{"atoms": "Si3–C2", "group": "CH(C), which leaves", "length_ang": 1.813, "bond_order": 0.82, "charge": -0.67}, {"atoms": "Si3–F4", "group": "F", "length_ang": 1.596, "bond_order": 0.66, "charge": -0.56, "hydrogen_bonds_accepted": 0, "angle_from_the_leaving_atom": 114}, {"atoms": "Si3–F5", "group": "F", "length_ang": 1.594, "bond_order": 0.66, "charge": -0.57, "hydrogen_bonds_accepted": 0, "angle_from_the_leaving_atom": 114}, {"atoms": "Si3–F6", "group": "F", "length_ang": 1.601, "bond_order": 0.65, "charge": -0.57, "hydrogen_bonds_accepted": 0, "angle_from_the_leaving_atom": 112}]}, {"point": "held point 1", "what": "No lower saddle was found for this part, in which Si3–F7 forms. In its place this is the structure relaxed with Si3–F7 held apart, from which DFT falls to the bonded side when it's let go.", "force_left_on_that_bond_eV_per_ang": 0.06, "free_energy_at_25_C_kJ_per_mol": {"ωB97M-V": 29.4, "PBE0-D3(BJ)": 31.5, "r²SCAN-D4": 26.2, "LC-ωPBE-D3(BJ)": 31.7, "CCSD(T)": 31.3, "ωB97M-V in C-PCM": 36.3}, "energy_without_thermal_terms_by_ωB97M-V_kJ_per_mol": -24.1, "note": "By ωB97M-V, with the thermal terms, it lies under a neighbouring minimum, and so is no barrier from that side.", "centre": "Si3", "centre's_charge": 2.0, "centre's_neighbours": [{"atoms": "Si3–C2", "group": "CH(C), which leaves", "length_ang": 1.814, "bond_order": 0.83, "charge": -0.66}, {"atoms": "Si3–F4", "group": "F", "length_ang": 1.597, "bond_order": 0.66, "charge": -0.57, "hydrogen_bonds_accepted": 0, "angle_from_the_leaving_atom": 115}, {"atoms": "Si3–F5", "group": "F", "length_ang": 1.597, "bond_order": 0.66, "charge": -0.57, "hydrogen_bonds_accepted": 0, "angle_from_the_leaving_atom": 115}, {"atoms": "Si3–F6", "group": "F", "length_ang": 1.6, "bond_order": 0.65, "charge": -0.57, "hydrogen_bonds_accepted": 0, "angle_from_the_leaving_atom": 111}, {"atoms": "Si3–F7", "group": "F", "length_ang": 3.278, "bond_order": 0, "charge": -0.69, "hydrogen_bonds_accepted": 3, "angle_from_the_leaving_atom": 75}], "other_imaginary_modes_counted_as_real_per_cm": ["35i", "20i"]}, {"point": "intermediate 1", "what": "an adduct", "molecules": "SiC₂H₃F₄⁻ + 3 H₂O", "free_energy_at_25_C_kJ_per_mol": {"ωB97M-V": -15.7, "PBE0-D3(BJ)": -7.2, "r²SCAN-D4": -15.4, "LC-ωPBE-D3(BJ)": -7.3, "CCSD(T)": -14.0, "ωB97M-V in C-PCM": -19.5}, "energy_without_thermal_terms_by_ωB97M-V_kJ_per_mol": -84.3, "centre": "Si3", "centre's_charge": 1.92, "centre's_neighbours": [{"atoms": "Si3–C2", "group": "CH(C), which leaves", "length_ang": 1.859, "bond_order": 0.77, "charge": -0.62}, {"atoms": "Si3–F4", "group": "F", "length_ang": 1.646, "bond_order": 0.59, "charge": -0.6, "hydrogen_bonds_accepted": 0, "angle_from_the_leaving_atom": 121}, {"atoms": "Si3–F5", "group": "F", "length_ang": 1.647, "bond_order": 0.59, "charge": -0.6, "hydrogen_bonds_accepted": 0, "angle_from_the_leaving_atom": 121}, {"atoms": "Si3–F6", "group": "F", "length_ang": 1.725, "bond_order": 0.48, "charge": -0.62, "hydrogen_bonds_accepted": 1, "angle_from_the_leaving_atom": 95}, {"atoms": "Si3–F7", "group": "F", "length_ang": 1.726, "bond_order": 0.48, "charge": -0.63, "hydrogen_bonds_accepted": 1, "angle_from_the_leaving_atom": 93}]}, {"point": "saddle 1", "what": "Between the two ends of its descents, Si3–O9 forms.", "unstable_mode_per_cm": "46i", "that_mode_mostly_changes": ["Si3–O9"], "free_energy_at_25_C_kJ_per_mol": {"ωB97M-V": 6.8, "PBE0-D3(BJ)": 18.4, "r²SCAN-D4": 7.7, "LC-ωPBE-D3(BJ)": 16.6, "CCSD(T)": 11.6, "ωB97M-V in C-PCM": 1.2}, "energy_without_thermal_terms_by_ωB97M-V_kJ_per_mol": -62.8, "centre": "Si3", "centre's_charge": 1.92, "centre's_neighbours": [{"atoms": "Si3–C2", "group": "CH(C), which leaves", "length_ang": 1.865, "bond_order": 0.73, "charge": -0.61}, {"atoms": "Si3–F4", "group": "F", "length_ang": 1.676, "bond_order": 0.55, "charge": -0.63, "hydrogen_bonds_accepted": 0, "angle_from_the_leaving_atom": 105}, {"atoms": "Si3–F5", "group": "F", "length_ang": 1.676, "bond_order": 0.55, "charge": -0.63, "hydrogen_bonds_accepted": 0, "angle_from_the_leaving_atom": 105}, {"atoms": "Si3–F6", "group": "F", "length_ang": 1.683, "bond_order": 0.54, "charge": -0.64, "hydrogen_bonds_accepted": 0, "angle_from_the_leaving_atom": 101}, {"atoms": "Si3–F7", "group": "F", "length_ang": 1.717, "bond_order": 0.5, "charge": -0.61, "hydrogen_bonds_accepted": 1, "angle_from_the_leaving_atom": 98}, {"atoms": "Si3–O9", "group": "OH₂", "length_ang": 2.77, "bond_order": 0.09, "charge": -0.79, "hydrogen_bonds_accepted": 0, "angle_from_the_leaving_atom": 179}]}, {"point": "intermediate 2", "what": "an adduct", "molecules": "SiC₂H₅OF₄⁻ + 2 H₂O", "free_energy_at_25_C_kJ_per_mol": {"ωB97M-V": 2.5, "PBE0-D3(BJ)": 15.4, "r²SCAN-D4": 2.1, "LC-ωPBE-D3(BJ)": 11.2, "CCSD(T)": 11.5, "ωB97M-V in C-PCM": -2.3}, "energy_without_thermal_terms_by_ωB97M-V_kJ_per_mol": -76.4, "centre": "Si3", "centre's_charge": 1.88, "centre's_neighbours": [{"atoms": "Si3–C2", "group": "CH(C), which leaves", "length_ang": 1.894, "bond_order": 0.7, "charge": -0.57}, {"atoms": "Si3–F4", "group": "F", "length_ang": 1.708, "bond_order": 0.5, "charge": -0.66, "hydrogen_bonds_accepted": 0, "angle_from_the_leaving_atom": 96}, {"atoms": "Si3–F5", "group": "F", "length_ang": 1.699, "bond_order": 0.5, "charge": -0.65, "hydrogen_bonds_accepted": 0, "angle_from_the_leaving_atom": 98}, {"atoms": "Si3–F6", "group": "F", "length_ang": 1.74, "bond_order": 0.46, "charge": -0.62, "hydrogen_bonds_accepted": 1, "angle_from_the_leaving_atom": 96}, {"atoms": "Si3–F7", "group": "F", "length_ang": 1.706, "bond_order": 0.5, "charge": -0.66, "hydrogen_bonds_accepted": 0, "angle_from_the_leaving_atom": 95}, {"atoms": "Si3–O9", "group": "OH₂", "length_ang": 2.015, "bond_order": 0.34, "charge": -0.69, "hydrogen_bonds_accepted": 0, "angle_from_the_leaving_atom": 179}]}, {"point": "saddle 2", "what": "Between the two ends of its descents, Si3–C2 breaks and H17 moves from O9 to C2.", "unstable_mode_per_cm": "1364i", "that_mode_mostly_changes": ["C2–H17", "O9–H17"], "free_energy_at_25_C_kJ_per_mol": {"ωB97M-V": 97.4, "PBE0-D3(BJ)": 98.9, "r²SCAN-D4": 78.2, "LC-ωPBE-D3(BJ)": 104.4, "CCSD(T)": 108.8, "ωB97M-V in C-PCM": 91.7}, "energy_without_thermal_terms_by_ωB97M-V_kJ_per_mol": 30.5, "centre": "Si3", "centre's_charge": 1.96, "centre's_neighbours": [{"atoms": "Si3–C2", "group": "CH(C), which leaves", "length_ang": 2.135, "bond_order": 0.37, "charge": -0.59}, {"atoms": "Si3–F4", "group": "F", "length_ang": 1.683, "bond_order": 0.52, "charge": -0.64, "hydrogen_bonds_accepted": 0, "angle_from_the_leaving_atom": 90}, {"atoms": "Si3–F5", "group": "F", "length_ang": 1.679, "bond_order": 0.54, "charge": -0.63, "hydrogen_bonds_accepted": 0, "angle_from_the_leaving_atom": 92}, {"atoms": "Si3–F6", "group": "F", "length_ang": 1.693, "bond_order": 0.51, "charge": -0.65, "hydrogen_bonds_accepted": 0, "angle_from_the_leaving_atom": 87}, {"atoms": "Si3–F7", "group": "F", "length_ang": 1.697, "bond_order": 0.51, "charge": -0.6, "hydrogen_bonds_accepted": 1, "angle_from_the_leaving_atom": 173}, {"atoms": "Si3–O9", "group": "OH₂", "length_ang": 1.838, "bond_order": 0.45, "charge": -0.84, "hydrogen_bonds_accepted": 0, "angle_from_the_leaving_atom": 80}], "other_changing_bonds": [{"atoms": "C2–H17", "length_ang": 1.38, "bond_order": 0.39}, {"atoms": "O9–H17", "length_ang": 1.259, "bond_order": 0.36}]}, {"point": "the products' complex", "molecules": "SiHOF₄⁻ + C₂H₄ + 2 H₂O", "free_energy_at_25_C_kJ_per_mol": {"ωB97M-V": -111.6, "PBE0-D3(BJ)": -100.0, "r²SCAN-D4": -113.7, "LC-ωPBE-D3(BJ)": -102.1, "CCSD(T)": -110.8, "ωB97M-V in C-PCM": -116.6}, "energy_without_thermal_terms_by_ωB97M-V_kJ_per_mol": -179.3, "centre": "Si3", "centre's_charge": 2.04, "centre's_neighbours": [{"atoms": "Si3–C2", "group": "CH₂(C), which leaves", "length_ang": 5.223, "bond_order": 0, "charge": -0.35}, {"atoms": "Si3–F4", "group": "F", "length_ang": 1.689, "bond_order": 0.52, "charge": -0.65, "hydrogen_bonds_accepted": 0}, {"atoms": "Si3–F5", "group": "F", "length_ang": 1.641, "bond_order": 0.58, "charge": -0.61, "hydrogen_bonds_accepted": 0}, {"atoms": "Si3–F6", "group": "F", "length_ang": 1.725, "bond_order": 0.48, "charge": -0.63, "hydrogen_bonds_accepted": 1}, {"atoms": "Si3–F7", "group": "F", "length_ang": 1.641, "bond_order": 0.59, "charge": -0.61, "hydrogen_bonds_accepted": 0}, {"atoms": "Si3–O9", "group": "OH", "length_ang": 1.645, "bond_order": 0.75, "charge": -0.94, "hydrogen_bonds_accepted": 0}]}], "barrier": {"at_25_C_kJ_per_mol": {"ωB97M-V": 113.0, "PBE0-D3(BJ)": 106.1, "r²SCAN-D4": 93.5, "LC-ωPBE-D3(BJ)": 111.7, "CCSD(T)": 122.7, "ωB97M-V in C-PCM": 111.2}, "range_over_the_methods_kJ_per_mol": 29.2, "that_range_as_percent_of_ωB97M-V's_barrier": 26, "by_ωB97M-V_it_runs": "from intermediate 1 to saddle 2", "its_parts_by_ωB97M-V_kJ_per_mol": {"energy_in_a_vacuum": 129.9, "the_continuum": -15.2, "zero_point_energy": -8.6, "thermal_enthalpy": -5.3, "minus_T_times_entropy": 12.2}, "the_same_rise_by_the_structures'_B3LYP-D4_kJ_per_mol": 122.5}, "rates": [{"celsius": 25, "barrier_by_ωB97M-V_kJ_per_mol": 113.0, "log10_of_the_rate_per_second_with_1_mol_per_L_of_etchant": {"ωB97M-V": -7.0, "PBE0-D3(BJ)": -5.8, "r²SCAN-D4": -3.6, "LC-ωPBE-D3(BJ)": -6.8, "CCSD(T)": -8.7, "ωB97M-V in C-PCM": -6.7}, "log10_of_the_dilute_rate_constant_from_the_separate_reactants_by_ωB97M-V_L_per_mol_s": -4.3}, {"celsius": 80, "barrier_by_ωB97M-V_kJ_per_mol": 114.7, "log10_of_the_rate_per_second_with_1_mol_per_L_of_etchant": {"ωB97M-V": -4.1, "PBE0-D3(BJ)": -3.5, "r²SCAN-D4": -1.2, "LC-ωPBE-D3(BJ)": -4.3, "CCSD(T)": -5.5, "ωB97M-V in C-PCM": -3.8}}], "another_path": {"mechanism": "associative: the centre takes a new group, and the bond breaks afterwards", "points": ["the reactants' complex", "held point 1", "intermediate 1", {"point": "saddle 3", "what": "Between the two ends of its descents, Si3–O8 forms, Si3–C2 breaks and H14 moves from O8 to C2.", "unstable_mode_per_cm": "1306i", "that_mode_mostly_changes": ["C2–H14", "O8–H14"], "free_energy_at_25_C_kJ_per_mol": {"ωB97M-V": 102.6, "PBE0-D3(BJ)": 103.2, "r²SCAN-D4": 84.7, "LC-ωPBE-D3(BJ)": 108.6, "CCSD(T)": 113.2, "ωB97M-V in C-PCM": 98.6}, "energy_without_thermal_terms_by_ωB97M-V_kJ_per_mol": 36.2, "centre": "Si3", "centre's_charge": 1.96, "centre's_neighbours": [{"atoms": "Si3–C2", "group": "CH(C), which leaves", "length_ang": 2.105, "bond_order": 0.4, "charge": -0.6}, {"atoms": "Si3–F4", "group": "F", "length_ang": 1.671, "bond_order": 0.54, "charge": -0.63, "hydrogen_bonds_accepted": 0, "angle_from_the_leaving_atom": 92}, {"atoms": "Si3–F5", "group": "F", "length_ang": 1.689, "bond_order": 0.52, "charge": -0.64, "hydrogen_bonds_accepted": 0, "angle_from_the_leaving_atom": 88}, {"atoms": "Si3–F6", "group": "F", "length_ang": 1.672, "bond_order": 0.55, "charge": -0.63, "hydrogen_bonds_accepted": 0, "angle_from_the_leaving_atom": 172}, {"atoms": "Si3–F7", "group": "F", "length_ang": 1.693, "bond_order": 0.5, "charge": -0.62, "hydrogen_bonds_accepted": 1, "angle_from_the_leaving_atom": 90}, {"atoms": "Si3–O8", "group": "OH₂", "length_ang": 1.906, "bond_order": 0.39, "charge": -0.79, "hydrogen_bonds_accepted": 1, "angle_from_the_leaving_atom": 79}], "other_changing_bonds": [{"atoms": "C2–H14", "length_ang": 1.384, "bond_order": 0.38}, {"atoms": "O8–H14", "length_ang": 1.254, "bond_order": 0.37}]}, "the products' complex"], "barrier_at_25_C_kJ_per_mol": {"ωB97M-V": 118.2, "PBE0-D3(BJ)": 110.4, "r²SCAN-D4": 100.1, "LC-ωPBE-D3(BJ)": 115.9, "CCSD(T)": 127.1, "ωB97M-V in C-PCM": 118.1}}, "other_minima": [{"point": "intermediate 3", "what": "an adduct", "molecules": "SiC₂H₄OF₃⁻ + HF + 2 H₂O", "free_energy_at_25_C_kJ_per_mol": {"ωB97M-V": 8.1, "PBE0-D3(BJ)": 10.6, "r²SCAN-D4": 5.3, "LC-ωPBE-D3(BJ)": 11.5, "CCSD(T)": 12.1, "ωB97M-V in C-PCM": -2.4}, "energy_without_thermal_terms_by_ωB97M-V_kJ_per_mol": -62.5, "centre": "Si3", "centre's_charge": 1.9, "centre's_neighbours": [{"atoms": "Si3–C2", "group": "CH(C), which leaves", "length_ang": 1.869, "bond_order": 0.75, "charge": -0.61}, {"atoms": "Si3–F4", "group": "F", "length_ang": 1.744, "bond_order": 0.46, "charge": -0.63, "hydrogen_bonds_accepted": 1, "angle_from_the_leaving_atom": 93}, {"atoms": "Si3–F5", "group": "F", "length_ang": 1.712, "bond_order": 0.49, "charge": -0.66, "hydrogen_bonds_accepted": 0, "angle_from_the_leaving_atom": 92}, {"atoms": "Si3–F6", "group": "F", "length_ang": 1.654, "bond_order": 0.59, "charge": -0.61, "hydrogen_bonds_accepted": 0, "angle_from_the_leaving_atom": 120}, {"atoms": "Si3–O9", "group": "OH", "length_ang": 1.686, "bond_order": 0.67, "charge": -0.85, "hydrogen_bonds_accepted": 1, "angle_from_the_leaving_atom": 123}]}], "net_reaction": {"about": "That bond's reaction with the neutral reagent, between separate molecules in the continuum with no explicit water, each at 1 mol/L but for water, which is pure. Against eight measured equilibria, ωB97M-V's net reactions are 28 kJ/mol (109%) too favourable for the four in which HF replaces a borate's OH, and 6 (47%) off on average for the rest. Against the NBS tables (Wagman et al., J. Phys. Chem. Ref. Data 11, Suppl. 2, 1982), ωB97M-V in SMD hydrates a lone HF 14 kJ/mol (43%) too weakly, and a water 4 kJ/mol (16%) too strongly, which by itself makes the side with HF too high.", "smiles": "C=C[Si](F)(F)F + F >> C=C + F[Si](F)(F)F", "free_energy_at_25_C_kJ_per_mol": {"ωB97M-V": -103.2, "PBE0-D3(BJ)": -96.5, "r²SCAN-D4": -109.7, "LC-ωPBE-D3(BJ)": -96.7, "CCSD(T)": -108.6, "ωB97M-V in C-PCM": -107.8}, "energy_without_thermal_terms_by_ωB97M-V_kJ_per_mol": -100.1}, "other_saddles_or_held_points": {"about": "These are the structures' own B3LYP-D4 energies, with no thermal terms, above the reactants' complex. None is on the paths above.", "list": [{"between": ["the reactants' complex", "intermediate 3"], "is_a_saddle": false, "energy_kJ_per_mol": 9.3, "changing_bonds_ang": ["Si–O 3.37"]}, {"between": ["intermediate 3", "an adduct"], "is_a_saddle": true, "energy_kJ_per_mol": 21.2, "changing_bonds_ang": ["Si–F 2.03", "F–H 1.22", "O–H 1.14"]}, {"between": ["the products' complex", "an adduct"], "is_a_saddle": true, "energy_kJ_per_mol": 84.2, "changing_bonds_ang": ["C–Si 2.11", "C–H 1.39", "O–H 1.24"]}]}, "starts_in_the_search": 7173, "series": ["SiF₃ bound to an organic group, in which what changes is the group that leaves", "SiF₃–CH=CH₂ with each etchant"], "structures_ang": {"the separate cluster": ["C 0.295 0.194 1.524", "C 0.648 0.297 0.231", "Si -0.436 -0.240 -1.118", "F -0.798 0.928 -2.147", "F -1.829 -0.811 -0.591", "F 0.199 -1.391 -2.027", "H 0.965 0.523 2.325", "H -0.670 -0.221 1.835", "H 1.626 0.720 -0.031"], "the reactants' complex": ["C 2.030 0.336 -1.036", "C 0.954 0.026 -1.778", "Si -0.680 0.764 -1.508", "F -1.833 -0.297 -1.203", "F -0.708 1.843 -0.336", "F -1.209 1.541 -2.804", "F -0.321 -0.680 1.666", "O -2.870 -0.266 1.774", "O 0.418 -2.739 0.294", "O 0.931 1.472 2.356", "H 3.006 -0.117 -1.235", "H 1.980 1.044 -0.203", "H 1.053 -0.692 -2.601", "H -3.157 -0.220 0.850", "H -1.885 -0.428 1.719", "H 0.143 -1.931 0.814", "H 0.902 -2.381 -0.465", "H 0.453 0.640 2.075", "H 0.793 2.085 1.620"], "held point 1": ["C -0.822 1.919 2.085", "C -0.436 1.094 1.097", "Si -1.427 -0.344 0.603", "F -1.858 -0.361 -0.934", "F -0.744 -1.760 0.882", "F -2.805 -0.394 1.415", "F 1.294 -0.508 -1.217", "O 0.395 1.572 -2.469", "O 0.388 -2.737 -2.171", "O 2.621 -0.773 0.990", "H -1.753 1.772 2.642", "H -0.212 2.781 2.376", "H 0.503 1.279 0.566", "H 0.727 0.769 -1.977", "H -0.568 1.534 -2.376", "H -0.264 -3.056 -1.530", "H 0.723 -1.878 -1.785", "H 2.095 -0.654 0.149", "H 2.143 -0.255 1.653"], "intermediate 1": ["C -3.126 0.751 -1.721", "C -2.415 1.188 -0.669", "Si -0.802 0.480 -0.074", "F 0.639 1.069 -0.611", "F -0.753 -0.737 1.034", "F -0.703 -0.721 -1.308", "F -0.707 1.599 1.237", "O 1.618 1.027 2.759", "O 1.685 -2.065 -1.023", "O 2.911 -0.904 1.182", "H -4.072 1.222 -2.012", "H -2.793 -0.091 -2.335", "H -2.817 2.038 -0.105", "H 0.804 1.277 2.284", "H 2.042 0.353 2.181", "H 0.807 -1.660 -1.182", "H 1.501 -3.003 -0.861", "H 2.456 -1.304 0.402", "H 3.725 -0.520 0.822"], "saddle 1": ["C -2.622 0.975 2.444", "C -1.853 0.065 1.826", "Si -1.046 0.280 0.159", "F 0.462 0.939 0.477", "F -2.144 -0.342 -0.943", "F -1.570 1.822 -0.267", "F -0.256 -1.241 0.073", "O 2.379 -1.844 -0.026", "O 0.150 0.555 -2.325", "O 2.857 -0.040 -2.038", "H -2.837 1.950 1.992", "H -3.072 0.791 3.427", "H -1.686 -0.889 2.347", "H 1.433 -1.615 0.100", "H 2.802 -1.648 0.824", "H -0.217 -0.168 -2.855", "H 1.111 0.350 -2.255", "H 3.321 0.732 -1.679", "H 2.790 -0.672 -1.280"], "intermediate 2": ["C -1.345 -2.625 0.734", "C -1.680 -1.824 -0.289", "Si -0.760 -0.278 -0.884", "F -2.157 0.586 -1.352", "F 0.821 -0.776 -0.512", "F -0.813 0.552 0.645", "F -0.574 -0.836 -2.485", "O 2.202 2.256 -0.062", "O 0.179 1.377 -1.545", "O 1.282 1.065 2.228", "H -0.460 -2.430 1.353", "H -1.928 -3.514 1.008", "H -2.583 -2.105 -0.854", "H 0.498 0.772 1.709", "H 2.012 1.839 0.816", "H 1.748 0.249 2.464", "H 3.041 1.867 -0.353", "H 0.950 1.702 -0.988", "H -0.434 2.124 -1.633"], "saddle 2": ["C 0.495 0.138 3.276", "C 0.423 -0.507 2.096", "Si 1.006 0.300 0.207", "F 1.269 1.802 0.921", "F 2.607 -0.140 0.461", "F 0.671 -1.218 -0.461", "F 1.281 0.941 -1.340", "O -0.242 0.001 -3.426", "O -0.788 0.699 0.198", "O -2.302 -0.600 -1.699", "H 0.461 1.233 3.327", "H 0.583 -0.384 4.237", "H 0.438 -1.606 2.121", "H 0.351 0.373 -2.739", "H -0.434 0.742 -4.020", "H -1.341 0.148 -0.414", "H -0.501 0.089 1.261", "H -1.631 -0.446 -2.408", "H -2.347 -1.564 -1.600"], "the products' complex": ["C 0.034 -0.258 2.233", "C -0.995 -1.027 2.602", "Si 1.647 1.405 -1.190", "F 2.189 2.895 -0.606", "F 2.505 0.645 -0.016", "F 1.216 -0.149 -1.801", "F 2.427 1.688 -2.606", "O -0.440 -1.977 -0.619", "O 0.080 1.855 -0.973", "O -2.056 0.152 -1.382", "H 1.064 -0.500 2.516", "H -0.110 0.643 1.628", "H -0.852 -1.930 3.205", "H -0.404 -1.793 0.336", "H 0.276 -1.425 -0.996", "H -0.631 1.205 -1.188", "H -2.024 -0.782 2.316", "H -2.307 0.052 -2.313", "H -1.621 -0.700 -1.144"], "saddle 3": ["C 0.062 1.845 1.196", "C -0.583 0.710 1.532", "Si -1.630 -0.551 0.210", "F -3.028 0.353 0.360", "F -2.018 -1.509 1.546", "F -2.273 -1.683 -0.838", "F -1.085 0.385 -1.091", "O 0.094 -1.364 0.204", "O 2.404 -1.150 -1.332", "O 1.218 1.116 -2.495", "H 0.438 2.006 0.180", "H 0.255 2.652 1.915", "H -0.904 0.603 2.576", "H 0.075 -0.366 0.963", "H 0.128 -2.166 0.752", "H 3.117 -0.958 -0.704", "H 1.602 -1.270 -0.773", "H 1.764 0.373 -2.156", "H 0.365 0.972 -2.045"], "intermediate 3": ["C -1.545 -2.064 0.735", "C -0.671 -1.999 -0.282", "Si 0.950 -1.068 -0.313", "F 0.658 -0.308 1.230", "F 1.394 -1.766 -1.811", "F 2.298 -1.746 0.364", "F 1.726 1.060 -3.293", "O 0.509 2.781 0.245", "O 1.111 0.453 -1.022", "O -1.204 1.496 1.989", "H -1.375 -1.541 1.682", "H -2.470 -2.649 0.665", "H -0.922 -2.563 -1.191", "H -2.074 1.281 1.619", "H 0.074 3.369 -0.391", "H -0.638 0.726 1.768", "H -0.206 2.491 0.861", "H 0.909 1.269 -0.493", "H 1.476 0.778 -2.361"]}, "run_times": ["search by a learned potential (OrbMol-v2) plus a model of solvation, 2 runs (10 to 19 atoms): 170 to 1,056 s each on 16 vCPUs (AMD EPYC, Intel Xeon).", "convergence of saddles, with the descents to their ends, by B3LYP-D4 in C-PCM water, in PySCF, 7 runs (19 atoms): 215 to 562 s each on 8 vCPUs (AMD EPYC, Intel Xeon).", "relaxation of the lowest candidates by B3LYP-D4 in C-PCM water, in PySCF, 5 runs (19 atoms): 256 to 839 s each on 8 vCPUs (AMD EPYC, Intel Xeon).", "vibrations by B3LYP-D4 in C-PCM water, in PySCF, 9 runs (19 atoms): 308 to 473 s each on 16 vCPUs (AMD EPYC, Intel Xeon).", "def2-TZVPD single points in PySCF, in four functionals in SMD water, and in ωB97M-V also in C-PCM and a vacuum, 15 runs (2 to 19 atoms): 11 to 696 s each on 4 vCPUs (AMD EPYC, Intel Xeon).", "search by a learned potential (OrbMol-v2) plus a model of solvation, 4 runs (2 to 9 atoms): 11 to 37 s each on 4 vCPUs (AMD EPYC, Intel Xeon).", "relaxation of the lowest candidates by B3LYP-D4 in C-PCM water, in PySCF, 5 runs (2 to 10 atoms): 12 to 149 s each on 4 vCPUs (AMD EPYC, Intel Xeon).", "vibrations by B3LYP-D4 in C-PCM water, in PySCF, 5 runs (2 to 10 atoms): 7 to 128 s each on 4 vCPUs (AMD EPYC, Intel Xeon)."]}